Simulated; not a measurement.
{"formula": "Sc4Pt7Si2", "space_group": "Pbam", "property": "electric field gradients and quadrupole couplings", "method": {"name": "r²SCAN", "program": "dft", "known_error": "These runs use's own PAW data, which differ from the ground state's."}, "notes": ["The gradients are for atoms at rest. Vzz is the tensor's principal value of largest size. A coupling is the size of eQVzz/h, for the isotope's tabulated quadrupole moment Q (Stone, IAEA, INDC(NDS)-0833, 2021). A site's number counts its element's sites in the structure's order.", "Spin–orbit coupling is left out, which can move the gradients at and beside Pt. In our tests it moved some heavy elements' by next to nothing, and Bi's in Bi₂Se₃ by over half."], "caution": "Some of these results are doubtful; see the notes after them.", "values": {"sites": {"Sc1": {"Vzz_1e21_V_per_m2": -1.66, "asymmetry": 0.85, "isotope": "45Sc", "quadrupole_coupling_size_MHz": 8.82, "highest_NQR_line_MHz": 1.74}, "Sc2": {"Vzz_1e21_V_per_m2": 1.23, "asymmetry": 0.6, "isotope": "45Sc", "quadrupole_coupling_size_MHz": 6.52, "highest_NQR_line_MHz": 1.35}, "Pt1": {"Vzz_1e21_V_per_m2": 10.8, "asymmetry": 0.6, "Vzz_axis": "at 46° to its shortest bond (to Sc)"}, "Pt2": {"Vzz_1e21_V_per_m2": 4.9, "asymmetry": 0.5, "Vzz_axis": "at 86° to its shortest bond (to Si)"}, "Pt3": {"Vzz_1e21_V_per_m2": -11.2, "asymmetry": 0.74, "Vzz_axis": "towards a neighbouring Si"}, "Pt4": {"Vzz_1e21_V_per_m2": 7.1, "asymmetry": 0.78, "Vzz_axis": "along c"}, "Si": {"Vzz_1e21_V_per_m2": -1.06, "asymmetry": 0.89}}}, "structure": {"cell": {"a": 6.504, "b": 16.264, "c": 3.988}, "sites": [["Sc", "4g", 0.0249, 0.291, 0], ["Sc", "4g", 0.2147, 0.5388, 0], ["Pt", "2b", 0, 0, 0.5], ["Pt", "4g", 0.0917, 0.8823, 0], ["Pt", "4h", 0.0953, 0.4209, 0.5], ["Pt", "4h", 0.2141, 0.1685, 0.5], ["Si", "4h", 0.1601, 0.8076, 0.5]], "relaxed_in": "r²SCAN", "starting_structure": "a calculated one from the Materials Project"}, "ground_state": {"method": "r²SCAN", "program": "dft", "energy_above_hull_meV_per_atom": 0, "magnetic_order": "none"}, "notes_on_the_results": {"notes": ["At Pt2, a coarser mesh of k-points changes the gradient by 6%.", "By Löwdin's projections in the DFT code, Pt1's d orbitals hold 9.02 electrons, and dxy + dx²−y² − (dxz + dyz)/2 − dz² is −0.06, with z along the axis of Vzz; Pt3's d orbitals hold 9.00 electrons, and dxy + dx²−y² − (dxz + dyz)/2 − dz² is +0.08, with z along the axis of Vzz; Pt4's d orbitals hold 8.98 electrons, and dxy + dx²−y² − (dxz + dyz)/2 − dz² is −0.12, with z along the axis of Vzz. These counts move charge from anions to cations, so they compare only between sites with like neighbours, and to about 0.03 electron. A positive imbalance makes Vzz more positive, but uneven p orbitals, which aren't counted, often outweigh it.", "The gradient at Pt1, Pt2, Pt3 and Pt4 is what is left of large parts that cancel.", "At Sc1, Sc2 and Si, a coarser mesh of k-points may change the gradient by up to a quarter, or by 0.04 × 10²¹ V/m² where it is small.", "We haven't compared a gradient at Pt1, Pt2, Pt3 and Pt4 with measurement, so the known error doesn't cover it.", "Where the asymmetry is near 1, Vzz's sign and axis say little."]}, "run_times": {"this_property": ["r²SCAN single point with electric field gradients (26 atoms, 224 k-points): 2.6 min on 4 vCPUs (Intel Xeon).", "r²SCAN single point with electric field gradients on a coarser k-mesh as a check (26 atoms, 120 k-points): 1.7 min on 4 vCPUs (Intel Xeon).", "r²SCAN single point (26 atoms, 216 k-points): 45 s on 16 vCPUs (AMD EPYC).", "Together these used 29 vCPU-minutes."]}}